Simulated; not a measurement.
{"formula": "RbNa2CrH6", "space_group": "Pnnm", "property": "refractive index and optical absorption", "method": {"name": "r²SCAN by independent particles, moved to HSE06's gap, without excitons, local fields, phonons or spin–orbit coupling", "program": "dft", "known_error": "We have no test on magnets, and in our tests on 54 other crystals with direct gaps over 1.2 eV, it missed the refractive index measured below the gap by 3% on average."}, "notes": ["In a magnet one shift for all transitions is crude, and those within an ion's own shell, which colour many such crystals, are missing.", "HSE06 can open a false gap in a magnetic chalcogenide, pnictide or intermetallic compound of V, Cr, Fe, Co or Ni that is really a metal, or make a real gap far too wide: in one of our tests three times the measured one.", "The onsets share the error of HSE06's gap. In our tests on 44 magnetic insulators of 3d metals, HSE06 missed the measured gap, mostly an edge of absorption, by 0.7 eV on average, and was usually too wide.", "The remaining notes are on the crystal's structure and ground state.", "r²SCAN can choose the wrong magnetic order, or give one to a crystal that really has none."], "caution": "The crystal's structure or ground state is in some doubt; see the notes after the results.", "values": {"refractive_index_at_long_wavelengths": 1.75, "electronic_permittivity": 3.07, "refractive_index_at_589_nm": 1.8, "birefringence_at_long_wavelengths": 0.006, "birefringence_at_589_nm": 0.006, "abbe_number": 21, "onset_of_direct_absorption_at_1_per_μm_eV": 4.42, "onset_above_band_gap_eV": 0.42, "onset_of_direct_absorption_at_10_per_μm_eV": 5.04, "direct_absorption_at_589_nm_per_μm": 0, "efficiency_of_an_ideal_solar_cell_0.5_μm_thick_by_direct_absorption_percent": 0.0}, "structure": {"cell": {"a": 5.515, "b": 6.037, "c": 8.106}, "sites": [["Rb", "2a", 0, 0, 0], ["Na", "4f", 0, 0.5, 0.2167], ["Cr", "2b", 0, 0, 0.5], ["H", "4g", 0.2222, 0.3768, 0], ["H", "8h", 0.1116, 0.1793, 0.348]], "relaxed_in": "r²SCAN", "starting_structure": "a calculated one from the Alexandria database"}, "ground_state": {"method": "r²SCAN", "program": "dft", "energy_above_hull_meV_per_atom": 33, "magnetic_order": "ferromagnetic"}, "notes_on_the_results": {"notes": ["Every transition is moved up by 0.82 eV, which makes the least direct gap 4.00 eV, as in HSE06. That is also its band gap.", "The transition across r²SCAN's least direct gap, at Γ, is weak: its Kane energy 2|p|²/m is 0.01 eV, as a mean over polarisations (0.04 along a, 0.00 along b and 0.00 along c). The first transition at that point whose mean Kane energy is 1 eV or more lies 0.78 eV higher.", "Direct absorption that is under 1 per μm, but can still matter in a thick piece, begins at the least direct gap of 4.00 eV.", "Some polarisation reaches 1 per μm at 4.40 eV, and at 4.50 eV all of them do, a spread of 0.10 eV. By axis, it is first reached at 4.50 eV along a, 4.40 eV along b and 4.40 eV along c.", "Up to 11 eV, the mean ε₂, smoothed by 0.1 eV, has peaks of 4.8 at 5.7 eV and 3.2 at 8.9 eV.", "The remaining notes are on the crystal's structure and ground state.", "Without a U, the gap in r²SCAN of a compound with moments on an open d shell can be several times too narrow."]}, "run_times": {"this_property": ["HSE06 single point with band energies (20 atoms, 36 k-points, bands at 8 k-points, spin-polarised): 42 s on 16 vCPUs (Intel Xeon).", "r²SCAN single point with independent-particle optics (20 atoms, 192 k-points, 96-point k-mesh for the optics, 119 bands, k·p interpolation between the k-points, spin-polarised): 42 s on 16 vCPUs (Intel Xeon).", "r²SCAN single point with independent-particle optics (20 atoms, 192 k-points, 1 k-point for the optics, 42 empty bands, spin-polarised): 37 s on 16 vCPUs (Intel Xeon).", "Together these used 32 vCPU-minutes."]}}